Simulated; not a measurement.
{"formula": "La2MoO6", "space_group": "I-42m", "property": "Seebeck coefficient against doping and temperature", "of": {"carriers": "electrons"}, "method": {"name": "Boltzmann equation at a constant relaxation time, on HSE06's bands with spin–orbit coupling, as our own script fitted them to its levels and r²SCAN's", "program": "The DFT code and BoltzTraP2 26.3.1", "known_error": "In our only tests with gaps over 1 eV in r²SCAN, on three oxides and TiCoSb, whose gaps reach 2.2 eV, it fell short of all 14 measured coefficients, typically by a third. Our checks add no k-points between the lines that a note describes, so a value can occasionally be off by several times what they show, above all where many bands cross near an edge, as in a supercell."}, "notes": ["Each mass is that of one parabolic band with as many electrons and the same conductivity or Seebeck coefficient.", "The values without an axis are for grains of all orientations side by side.", "While one sign of carrier conducts, the coefficient depends on how the relaxation time changes with energy, and not on its length. The second set of values has scattering in proportion to the density of states, which in doped crystals missed measurements by more, nearly always falling short, and sometimes had the wrong sign.", "Doping only moves the Fermi level in the static crystal's bands, which is crude at 10²¹ per cm³. Phonon drag and polarons are left out, and whether the crystal can be so doped or so heated isn't calculated.", "The remaining notes are on the crystal's structure and ground state.", "A real form can lie above another if it is made at high pressure or temperature. DFT can also misrank two forms, as r²SCAN puts rutile above anatase, and hcp Co above bcc.", "In a wide-gap oxide of Ti, V, Nb, Ta, Mo or W, the gap in r²SCAN is typically 0 to 15% below the measured edge of absorption, by our tests."], "caution": "Some of these results are doubtful; see the notes after them.", "values": {"net_doping_per_cm3": [1e+18, 1e+19, 1e+20, 1e+21], "seebeck_coefficient_microvolt_per_K": {"300 K": [-761, -563, -365, -174], "600 K": [-819, -620, -422, -223], "900 K": [-842, -644, -445, -245]}, "seebeck_coefficient_with_scattering_by_density_of_states_microvolt_per_K": {"300 K": [-725, -526, -328, -136], "600 K": [-802, -604, -406, -212], "900 K": [-848, -649, -451, -256]}, "seebeck_coefficient_by_axis_microvolt_per_K": {"a": {"300 K": [-756, -558, -360, -170], "600 K": [-817, -619, -420, -222], "900 K": [-843, -644, -446, -247]}, "c": {"300 K": [-843, -644, -444, -226], "600 K": [-834, -636, -436, -230], "900 K": [-834, -635, -436, -232]}}, "conductivity_over_relaxation_time_1e18_per_ohm_m_s": {"300 K": [0.0066, 0.066, 0.66, 6.4], "600 K": [0.0053, 0.053, 0.53, 5.1], "900 K": [0.0043, 0.043, 0.43, 4.1]}, "conductivity_over_relaxation_time_by_axis_1e18_per_ohm_m_s": {"a": {"300 K": [0.0094, 0.094, 0.93, 8.8], "600 K": [0.0073, 0.073, 0.72, 6.9], "900 K": [0.0059, 0.059, 0.59, 5.7]}, "c": {"300 K": [0.0012, 0.012, 0.12, 1.5], "600 K": [0.0013, 0.013, 0.14, 1.4], "900 K": [0.0011, 0.011, 0.11, 1.1]}}, "fermi_level_above_the_conduction_band_bottom_eV": {"300 K": [-0.17, -0.11, -0.05, 0.02], "600 K": [-0.39, -0.28, -0.16, -0.03], "900 K": [-0.63, -0.45, -0.27, -0.09]}, "conductivity_mass_in_electron_masses": {"300 K": [4.2, 4.3, 4.3, 4.4], "600 K": [5.3, 5.3, 5.3, 5.6], "900 K": [6.5, 6.5, 6.5, 6.8]}, "seebeck_mass_in_electron_masses": {"300 K": [8.0, 8.0, 7.9, 7.6], "600 K": [6.2, 6.2, 6.2, 5.9], "900 K": [5.0, 5.0, 4.9, 4.7]}, "highest_power_factor_over_relaxation_time_1e10_W_per_m_K2_s": {"300 K": 19, "600 K": 25, "900 K": 25}, "doping_at_that_power_factor_per_cm3": {"300 K": 1e+21, "600 K": 1e+21, "900 K": 1e+21}, "seebeck_coefficient_at_that_power_factor_microvolt_per_K": {"300 K": -174, "600 K": -223, "900 K": -245}, "gap_of_these_bands_eV": 5.0}, "structure": {"cell": {"a": 4.289, "c": 16.211}, "sites": [["La", "4e", 0, 0, 0.3202], ["Mo", "2a", 0, 0, 0], ["O", "4d", 0, 0.5, 0.25], ["O", "8i", 0.231, 0.231, 0.0662]], "relaxed_in": "r²SCAN", "starting_structure": "a calculated one from the Materials Project"}, "ground_state": {"method": "r²SCAN", "program": "dft", "energy_above_hull_meV_per_atom": 84, "magnetic_order": "none"}, "notes_on_the_results": {"notes": ["The bands are r²SCAN's, corrected by a fit to HSE06's own levels at 42 k-points. Near the edges the fit misses a point that is left out of it by about 2 meV, on average.", "The bands have a gap of 5.00 eV, against a gap of 3.97 eV in r²SCAN with spin–orbit coupling. HSE06 places f bands only roughly, so these results would be unreliable if the narrow f bands of La lay near a band edge, which this calculation doesn't tell.", "Within 0.3 eV of their bottom, the conduction bands have minima at the zone-boundary point k = (0.5, 0, 0.5) (2 valleys), at the zone-boundary point k = (0, 0, 1) (one valley, 0.02 eV higher), at Γ (one valley, 0.05 eV higher), at the zone-boundary point k = (0.5, 0.5, 0.5) (one valley, with one spin, 0.07 eV higher) and further off at other points. Here k is in the reciprocal axes of the conventional cell. Valleys with a barrier of under 15 meV between them count as one. Where the coupling parts the spins, a valley that is named for a point may lie beside it. Where two bands cross, the interpolation can make the crossing look like a valley.", "The sums count the calculated bands' states within 1.2 eV of the band edges, with BoltzTraP2's limit on the Fermi function's argument (fd._FD_XMAX) set to 60. For the second set, our script finds the mean squared velocity at each energy in bins of 0.005 meV, on up to eight randomly shifted k-meshes.", "BoltzTraP2 interpolated the bands from 314 k-points that symmetry leaves distinct, and misses further points near the edges by about 1 meV. The crystal's lattice planes lie up to 8.1 Å apart, so each k-point near a band edge was put on a line of 12 across the zone, at right angles to those planes. As a check, the sums were repeated with lines of half as many, and with a Fourier series that is smoother from one line to the next, each time with other random shifts. That changes the given tables of Seebeck coefficients and conductivities by 3% or less, with a coefficient's size taken as at least 86 μV/K and at most 500.", "The highest power factor is sought among the dopings of 10¹⁷ to 10²¹ per cm³ that give the coefficient the carriers' own sign, and leave the Fermi level within 0.5 eV of the gap. At 300, 600 and 900 K it is still rising at one of those limits.", "The remaining notes are on the crystal's structure and ground state.", "The crystal lies 84 meV per atom above another structure of this formula, one from the Materials Project in space group I4_1/acd."]}, "run_times": {"this_property": ["r²SCAN+SOC single point with band energies, 3 runs (9 atoms, 64 k-points): from 11 s (bands at 30 k-points) to 48 s (bands at 175 k-points) on 16 vCPUs, summing to 84 s.", "r²SCAN+SOC single point with band energies, 2 runs (9 atoms, 64 k-points): 18 s (bands at 4 k-points) and 22 s (bands at 12 k-points) on 4 vCPUs (AMD EPYC).", "Gaussian-process model of a hybrid's correction to the bands, 3 runs: 2 to 3 s each on 4 vCPUs (Intel Xeon), summing to 7 s.", "HSE06+SOC single point with band energies, 2 runs (9 atoms, 75 k-points, light settings): 2.0 min (bands at 12 k-points) and 2.1 min (bands at 18 k-points) on 16 vCPUs (AMD EPYC).", "BoltzTraP2, band interpolation and Boltzmann transport, 3 runs (9 atoms, 22 bands): from 29 s (161 irreducible k-points) to 32 s (314 irreducible k-points) on 4 vCPUs (AMD EPYC), summing to 92 s.", "BoltzTraP2, band interpolation and search for valleys (9 atoms, 22 bands, 145 irreducible k-points): 3 s on 4 vCPUs (AMD EPYC).", "Together these used 97 vCPU-minutes."]}}